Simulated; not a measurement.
{"formula": "ScTiV2O6", "space_group": "R3", "property": "orbital make-up of the electronic states", "method": {"name": "r²SCAN+U (U = 1.4 eV on Ti and 1 eV on V), with Löwdin's projections of the states", "program": "our DFT code", "known_error": "In our tests on eleven compounds of Cr to Ni, VASP's U, which acts on other orbitals than our DFT code's, gave the d states 1 to 9 points more of the valence edge, in one made the lowest empty state another band's, and moved the d states' centre up by up to 0.4 eV and the anion's p down by up to 0.6 in the five where those were compared, while another choice of orbitals often changes a share by 10 to 60% of itself."}, "notes": ["Our DFT code projects the states on free atoms' orbitals, made orthogonal by Löwdin's method, and our own script averages over energy, so counts and shares are approximate.", "A shell's centre is the mean energy of the middle 80% of its filled states, over all its element's atoms, and its marks are the means around their 10% and 90% points. Its count includes its share of the bonds, so a formally empty shell has one too.", "What a shell has below the lowest energy that is counted, as in the 2s bands of N, O and F, is left out, so its count can be short.", "Energies are from the valence-band top, and states are counted down to −12 eV. A shell may have gaps between its marks, so its centre is a mean and needn't be a level. Weight in a distant band can pull a mark far out, and the centre too.", "The U lowers the filled states of the shell that it acts on and raises the empty ones, so these figures depend on its size.", "The shares of the highest filled and the lowest empty state are means over any states that are degenerate with them. Those within 0.3 eV can differ, since a flatter band nearby can outweigh that state.", "The rest of the states lies in shells that aren't named, such as most elements' outer s, or in no orbital, as between the atoms. Most metals' empty p shells aren't projected on, so their neighbours' counts and shares take in part of that weight.", "The d shell of Sc is wide enough to take in part of the neighbours' states, so its weight in the filled states can be too high.", "The remaining notes are on the crystal's structure and ground state.", "In our tests on oxides, the gap in r²SCAN with a U missed measured ones by 0.5 eV on average, and was about as often too wide as too narrow.", "r²SCAN+U can choose the wrong magnetic order, or give one to a crystal that really has none."], "caution": "The crystal's structure or ground state is in some doubt; see the notes after the results.", "structure": {"cell": {"a": 5.14, "c": 13.99}, "sites": [["Sc", "3a", 0, 0, 0], ["Ti", "3a", 0, 0, 0.4984], ["V", "3a", 0, 0, 0.2965], ["V", "3a", 0, 0, 0.7957], ["O", "9b", 0.0171, 0.6743, 0.5601], ["O", "9b", 0.0422, 0.3753, 0.062]], "relaxed_in": "r²SCAN+U (U = 1.4 eV on Ti and 1 eV on V)", "starting_structure": "a calculated one from the Alexandria database"}, "values": {"filled_shells": {"Sc 3d": {"electrons_per_atom": 1.2, "centre_eV": -5.28, "lower_mark_eV": -6.8, "upper_mark_eV": -2.4}, "Ti 3d": {"electrons_per_atom": 1.9, "centre_eV": -5.5, "lower_mark_eV": -6.8, "upper_mark_eV": -1.7}, "V 3d": {"electrons_per_atom": 3.3, "centre_eV": -2.16, "lower_mark_eV": -6.2, "upper_mark_eV": -0.1}, "O 2p": {"electrons_per_atom": 5.0, "centre_eV": -4.99, "lower_mark_eV": -6.7, "upper_mark_eV": -3.4}}, "shares_within_0.3_eV_of_the_valence_band_top_percent": {"V 3d": 80, "O 2p": 11, "Ti 3d": 5, "Sc 3d": 2, "the rest": 1}, "shares_within_0.3_eV_of_the_conduction_band_bottom_percent": {"V 3d": 72, "Ti 3d": 13, "O 2p": 10, "Sc 3d": 3, "the rest": 2}, "shares_of_the_highest_filled_state_percent": {"V 3d": 83, "O 2p": 13, "Ti 3d": 2, "the rest": 2}, "shares_of_the_lowest_empty_state_percent": {"V 3d": 72, "Ti 3d": 16, "O 2p": 10, "the rest": 3}}, "ground_state": {"method": "r²SCAN+U", "program": "our DFT code", "energy_above_hull_meV_per_atom": 31, "magnetic_order": "antiferromagnetic"}, "notes_on_the_results": {"notes": ["The remaining notes are on the crystal's structure and ground state.", "The electrons with a U may settle in several states, and this is the lowest that a search found in this cell."]}, "run_times": {"this_property": ["Our DFT code, r²SCAN+U single point with density of states (20 atoms, 7×7×7 k-mesh, 13×13×13 k-mesh for the density of states, spin-polarised): 2.1 min on 16 vCPUs (AMD EPYC)."]}}